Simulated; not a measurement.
{"formula": "NaLi2CuBr4", "space_group": "I-42m", "property": "point defect", "of": {"defect": "interstitial Li"}, "method": {"name": "r²SCAN+rVV10 supercell at one k-point, searched from several starting structures in PBEsol, corrected for its size, and set against HSE06's band edges", "program": "VASP 6.6.1, with our DFT code for the band edges and the permittivity, and pydefect 0.10.1 for the correction"}, "notes": ["Charges from +1 to −1 were calculated, in a supercell of 48 atoms whose images lie 11.1 Å apart. There, at one mean-value k-point, away from Γ, VASP relaxed six defect structures with PBEsol, and then, with r²SCAN+rVV10, the best at each charge that the defect held. A relaxation stops, often at its first step in the second functional, once it is predicted to gain under 4 meV more in the first or 8 meV in the second, and that gain is counted. One that runs out of steps may have up to 50 meV left. The size correction (after Kumagai and Oba) uses a static permittivity of 4.7.", "Only its likeliest places were calculated, so a lower one may have been missed. Only the nearest neighbours are listed, so longer bonds may be left out. HSE06 often makes so wide a gap too narrow, by a few tenths of an eV or, in the widest, by over 2 eV, so levels may lie further from one edge or both than is given, and one just inside the true gap may be missed. The edges' error also passes into the formation energies of charged states, and of those with a shallow or localised carrier.", "The remaining notes are on the crystal's structure and ground state.", "r²SCAN binds monovalent Cu in halides too weakly against divalent Cu and the metal, by 0.3 to 0.5 eV for each Cu atom in our tests against measurement. So it makes the real CuCl, CuBr and CuI unstable, and halides with less Cu too stable.", "r²SCAN+rVV10 puts Cu's and Ag's filled d levels too high, so such a compound's gap is typically 1 to 2 eV too narrow, and can close."], "caution": "Some of these results are doubtful; see the notes after them.", "structure": {"cell": {"a": 6.039, "c": 11.353}, "sites": [["Na", "2a", 0, 0, 0], ["Li", "4d", 0, 0.5, 0.25], ["Cu", "2b", 0, 0, 0.5], ["Br", "8i", 0.2263, 0.2263, 0.3675]], "relaxed_in": "r²SCAN+rVV10", "starting_structure": "a calculated one from the Alexandria database"}, "values": {"host_band_gap_eV": 4.03, "stable_charges": [1, 0], "further_charges_may_be_stable": true, "transition_levels": [{"charges": "+1/0", "above_valence_band_eV": null, "below_conduction_band_eV": null}], "formation_energy_with_fermi_level_at_valence_band_top_eV": {"+1": 0.11, "0": null}, "formation_energy_with_fermi_level_in_mid_gap_eV": 2.12, "growth_for_these_energies": {"chemical_potentials_from_elements_at_0_K_eV": {"Li": -2.76}, "in_equilibrium_with": ["the phases into which the crystal would decompose, in its place", "elemental Cu", "solid Cu₃Br₄ from OQMD", "solid LiBr from the Materials Project"]}, "unpaired_electrons": {"+1": 0, "0": 1}}, "ground_state": {"method": "r²SCAN+rVV10", "program": "our DFT code", "energy_above_hull_meV_per_atom": 66, "magnetic_order": "none"}, "notes_on_the_results": {"notes": ["Aligned by the mean electrostatic potential, HSE06's valence-band top lies 1.13 eV below r²SCAN+rVV10's, and its conduction-band bottom 0.26 eV above r²SCAN+rVV10's, whose gap is 2.64 eV with the supercell's settings. Unless it is said below, a deep level stays put while those edges move, so its depth changes by that edge's shift.", "It isn't known whether the defect can turn negative.", "At a charge of +1, it has 4 Br at 2.49 Å and 2 Cu at 2.92 to 3.00 Å. At a charge of 0 the defect has the localised electron. 44% of its orbital is on one Cu, with 30% in all on three Br nearby. The Cu's 4 bonds to Br, of 2.42 to 2.50 Å, lengthen by between 0.01 and 1.35 Å. The Cu moves 1.51 Å relative to those neighbours.", "By these energies the crystal can't form from Br₂ at 1000 K and 1 bar (−1.08 eV for Br), so, of the growths that its competing phases allow, the one that needs the least of that gas is taken, whether or not it is the best. These energies put the crystal 66 meV per atom above its competing phases of other formulas, so it is taken as level with them, which narrows the chemical potentials' range or fixes them. From its element at 0 K, whatever else that would form, it costs 2.76 eV less.", "The following capture's numbers are only for information, and aren't settled, since the energy of one of its two charges isn't. At a charge of 0 the defect can capture a hole from the valence-band top, which frees 3.06 eV. The atoms then move, by 13.3 amu^½ Å in mass-weighted distance, and give 1.76 eV to phonons, so the emission peaks at 1.29 eV. Of that relaxation, 0.22 eV is the correction for the cell's size, mostly for the ions' polarisation beyond it. The motion and its forces are only those within the cell. By the forces that set off that motion, the phonons' mean energy is 20 meV, and so the Huang–Rhys factor is 88. That makes the band 0.44 eV wide at half its height in the cold, and 0.73 eV at 300 K. The two states' parabolas cross 0.24 eV up, which is the classical barrier to capture without light. Any error in HSE06's gap passes into these energies.", "At a charge of 0 the electron is loosely trapped. In our tests such ones came out up to 1.1 eV deeper than in HSE06, so that charge's energy and levels aren't settled.", "These numbers aren't settled, and are only for information. With the Fermi level at the valence-band top, the formation energy came out at 3.16 eV at a charge of 0. A localised carrier's energy is from an orbital of the distorted cell without it, and moves with its band edge from r²SCAN to HSE06. Counted from the valence-band top, the runs put the level (+1/0) at 3.06 eV.", "No growth is in equilibrium with so unstable a crystal. Its own atoms' chemical potentials are on average 0.07 eV higher than those that are used, and one element's may be many times that, which would shift the formation energies, but not the levels."], "on_the_method": {"known_error": "This sort of defect wasn't checked systematically, but donors' levels deeper than 0.1 eV were 0.4 eV from measured ones on average, and anion vacancies' 0.6 eV; formation energies were 0.5 eV off for Schottky and Frenkel pairs, nearly all in halides, and a like calculation of neutral oxygen vacancies was 0.8 eV off."}}, "run_times": {"this_property": ["Our DFT code, r²SCAN single point, 2 runs (8 atoms): 10 s (75 k-points) and 13 s (200 k-points) on 4 vCPUs (Intel Xeon).", "Our DFT code, r²SCAN single point with band energies, 3 runs (8 atoms): from 11 s (75 k-points, bands at 3 k-points) to 16 s (75 k-points, bands at 49 k-points) on 4 vCPUs (Intel Xeon), summing to 40 s.", "Our DFT code, HSE06 single point (8 atoms, 75 k-points): 33 s on 16 vCPUs (Intel Xeon).", "Our DFT code, r²SCAN DFPT Γ-point phonons, permittivity and Born charges with their ground state (8 atoms, 75 k-points, further k-points of its own for the field's response): 25 s on 16 vCPUs (Intel Xeon).", "pydefect, finite-size charge corrections, 12 runs: 2 to 3 s each on 4 vCPUs (Intel Xeon), summing to 25 s.", "Its runs, timed or not, include those on the perfect crystal, and any on an element, but not those behind its hull of competing phases."]}}